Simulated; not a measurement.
{"formula": "Y2InS", "space_group": "R3m", "property": "plasma frequency and Fermi velocity", "method": {"name": "r²SCAN+rVV10", "program": "The DFT code and BoltzTraP2 26.3.1", "known_error": "In our tests on 28 metals, its plasma frequencies missed the measured ones by 13% in the median and were mostly too high, most of all in the magnets Fe and FeSn, at 1.7 and 2.6 times the measured."}, "notes": ["BoltzTraP2 interpolated the bands from 598 irreducible k-points. The sums over the Fermi surface are at 300 K, without spin–orbit coupling. The plasma frequency is Drude's, unscreened. All electrons are taken to have one mean free path λ, which isn't calculated. Correlations that make electrons heavier are left out."], "caution": "The crystal's structure or ground state is in some doubt; see the notes after the results.", "structure": {"cell": {"a": 3.785, "c": 24.156}, "sites": [["Y", "3a", 0, 0, 0], ["Y", "3a", 0, 0, 0.1999], ["In", "3a", 0, 0, 0.4331], ["S", "3a", 0, 0, 0.601]], "relaxed_in": "r²SCAN+rVV10", "starting_structure": "a calculated one from the Alexandria database"}, "values": {"plasma_frequency_eV": 3.52, "rms_fermi_velocity_1e5_m_per_s": 4.83, "resistivity_times_mean_free_path_1e-16_ohm_m2": 20.2, "lowest_plasma_frequency_eV": 2.52, "highest_plasma_frequency_eV": 3.93, "resistivity_times_mean_free_path_along_best_axis_1e-16_ohm_m2": 16.9, "resistivity_times_mean_free_path_along_worst_axis_1e-16_ohm_m2": 33.4}, "ground_state": {"method": "r²SCAN+rVV10", "program": "dft", "energy_above_hull_meV_per_atom": 84, "magnetic_order": "none"}, "notes_on_the_results": {"notes": ["The plasma frequency is 3.93 eV in the ab plane and 2.52 along c, with a root mean square of 3.52. On their own k-mesh, these sums have 0.51 states per eV and atom at the Fermi level.", "The resistivity times λ is 16.9 × 10⁻¹⁶ Ω m² in the ab plane and 33.4 along c, with a harmonic mean of 20.2.", "The remaining notes are on the crystal's structure and ground state.", "Another structure of this formula, one from Alexandria in space group R-3m, lies 51 meV per atom below the crystal."]}, "run_times": {"this_property": ["r²SCAN+rVV10 single point with band energies, 4 runs (4 atoms, 512 k-points): from 15 s (bands at 88 k-points) to 29 s (bands at 320 k-points) on 4 vCPUs (AMD EPYC), summing to 95 s.", "r²SCAN+rVV10 single point with band energies (4 atoms, 512 k-points, bands at 598 k-points): 11 s on 16 vCPUs (AMD EPYC).", "BoltzTraP2, band interpolation and Boltzmann transport, 3 runs (4 atoms, 3 bands): from 3 s (88 irreducible k-points) to 7 s (598 irreducible k-points) on 4 vCPUs (AMD EPYC), summing to 14 s.", "Together these used 10 vCPU-minutes."]}}